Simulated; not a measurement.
{"formula": "ScRuCuAl", "space_group": "Pmmm", "property": "Bader charges", "method": {"name": "r²SCAN, with Bader's analysis of the density", "program": "our DFT code", "known_error": "In our tests on over 100 crystals, our DFT code's and VASP's mean charges of an element differed by 0.01 e in the median, and by about 0.3 e at most, in perchlorates, where our DFT code's match a calculation with all the electrons."}, "notes": ["A Bader charge is not an oxidation state: in a salt it's usually smaller, and in an alloy it also counts how the atoms share the space.", "Our own script averages the atoms' charges, and gives any maximum of the density on a bond between two like atoms of a non-metal or metalloid to those atoms.", "Electrons between the atoms, as in an electride, count as an atom's unless the density has a maximum there."], "values": {"mean_charges_e": {"Sc": 1.5, "Ru": -1.84, "Cu": -0.99, "Al": 1.33}, "mean_basin_volumes_Å3": {"Sc": 9.7, "Ru": 23.0, "Cu": 17.2, "Al": 9.0}}, "structure": {"cell": {"a": 3.202, "b": 4.217, "c": 4.361}, "sites": [["Sc", "1a", 0, 0, 0], ["Ru", "1f", 0.5, 0.5, 0], ["Cu", "1d", 0.5, 0, 0.5], ["Al", "1g", 0, 0.5, 0.5]], "relaxed_in": "r²SCAN", "starting_structure": "a calculated one from the Alexandria database"}, "ground_state": {"method": "r²SCAN", "program": "our DFT code", "energy_above_hull_meV_per_atom": 60, "magnetic_order": "none"}, "run_times": {"this_property": ["Our DFT code, r²SCAN single point with Bader charges (4 atoms, 3,600 k-points): 37 s on 4 vCPUs (Intel Xeon)."]}}